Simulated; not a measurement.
{"formula": "RbAlBP2O8(OH)", "space_group": "P2_1/c", "property": "relaxed structure and formation energy", "method": {"name": "r²SCAN", "program": "dft", "known_error": "On oxides and halides in our tests, it missed measured formation enthalpies by 0.07 eV per atom and volumes by 1% on average. Its competing phases and elements may have used any of our builds. Put on one zero, their energies agreed within 0.13 meV per atom in nine of ten, but about one magnetic run in fifty ended in another state."}, "notes": ["The hull is built from a list of measured and predicted phases of these elements, in the same method. Most of those were relaxed by a learned potential and then loosely by DFT, which in a few left the potential's cell as it was.", "A label such as P1 counts that element's sites, in the structure's order.", "Our list of phases has no other structure of this formula, so none was compared.", "The gap in r²SCAN is typically 20 to 30% too narrow, by our tests."], "values": {"formation_energy_eV_per_atom": -2.545, "energy_above_hull_meV_per_atom": 0, "cohesive_energy_eV_per_atom": 5.56, "band_gap_eV": 6.08, "gap_is_direct": true, "least_direct_gap_eV": 6.08, "density_g_per_cm3": 3.07, "volume_Å3_per_atom": 11.9, "magnetic_order": "none", "dimensions_of_bonding": 3, "is_polar": false, "nearest_neighbours_Å": {"H–O": 0.96, "B–O": 1.45, "P–O": 1.51, "Al–O": 1.85, "Rb–O": 2.92}, "neighbours": {"Rb": "11 O (10 at 2.92 to 3.22 and 1 at 3.62 Å) [1 more O at 3.83 Å]", "Al": "6 O at 1.85 to 2.01 Å [AlO₆ octahedron, angles 83 to 99°]", "H": "1 O at 0.96 Å, facing 1 O at 2.71 Å (O–H···O 121°)", "B": "4 O at 1.45 to 1.49 Å", "P1 and P2": "4 O at 1.51 to 1.58 Å", "O1, O2, O6 and O7": "1 P at 1.51 to 1.52 Å, 1 Al at 1.86 to 1.90 Å (P–O–Al 132 to 138°) and 1 Rb at 2.92 to 3.22 Å", "O3": "1 P at 1.52 Å, 1 Al at 1.85 Å (P–O–Al 146°) and 2 Rb at 3.09 and 3.11 Å", "O4": "1 B at 1.46 Å, 1 P at 1.58 Å (B–O–P 122°) and 2 Rb at 3.09 and 3.15 Å", "O5": "1 H at 0.96 Å, 1 B at 1.49 Å, 1 Al at 2.01 Å (B–O–Al 122°) and 1 Rb at 3.20 Å", "O8": "1 B at 1.45 Å, 1 P at 1.56 Å (B–O–P 132°) and 1 Rb at 2.92 Å", "O9": "1 B at 1.47 Å, 1 P at 1.56 Å (B–O–P 131°) and 1 Rb at 3.62 Å"}, "shortest_distances_of_other_pairs_Å": {"Rb–B": 3.3, "Rb–P": 3.57, "Rb–Rb": 3.89}, "lowest_mixture_of_other_formulas": [{"formula": "RbAlP2O7", "space_group": "P-1", "share_of_atoms": 0.611, "formation_energy_eV_per_atom": -2.712, "structure_is_by_analogy": true}, {"formula": "RbB5O7(OH)2·H2O", "space_group": "P2_1/c", "share_of_atoms": 0.222, "formation_energy_eV_per_atom": -2.145, "structure_is_by_analogy": true}, {"formula": "BPO4", "space_group": "I-4", "share_of_atoms": 0.067, "formation_energy_eV_per_atom": -2.48, "structure_is_from": "the Materials Project"}, {"formula": "AlPO4·2H2O", "space_group": "P2_1/c", "share_of_atoms": 0.067, "formation_energy_eV_per_atom": -1.968, "structure_is_from": "the Materials Project"}, {"formula": "AlPO4", "space_group": "P3_221", "share_of_atoms": 0.033, "formation_energy_eV_per_atom": -2.86, "structure_is_from": "the Materials Project"}], "energy_above_that_mixture_meV_per_atom": -19}, "measured": ["Measured at 295 K: a = 9.244 Å, b = 8.403 Å, c = 9.394 Å and β = 103.39° (Mi et al., Zeitschrift für Kristallographie - New Crystal Structures, 2002; COD 8100659). The relaxed volume is 0.6% larger. In the measured cell, the relaxed fractional coordinates put every atom but H within 0.06 Å of its measured place, and every H within 0.18 Å. A measured place of H is often rough, above all where it was found with X-rays, which hardly see H and put it too near the atom that it is bonded to.", "Measured: volume 11.83 Å³/atom (295 K, diffraction)."], "structure": {"cell": {"a": 9.281, "b": 8.411, "c": 9.417, "beta": 103.74}, "sites": [["Rb", "4e", 0.19, 0.1078, 0.0608], ["Al", "4e", 0.2016, 0.6532, 0.9322], ["H", "4e", 0.3907, 0.0639, 0.5004], ["B", "4e", 0.3351, 0.0514, 0.7001], ["P", "4e", 0.0704, 0.565, 0.2056], ["P", "4e", 0.414, 0.7639, 0.2231], ["O", "4e", 0.0789, 0.5132, 0.8049], ["O", "4e", 0.0809, 0.6541, 0.0677], ["O", "4e", 0.1029, 0.6698, 0.3416], ["O", "4e", 0.1909, 0.0717, 0.7339], ["O", "4e", 0.3061, 0.0369, 0.5382], ["O", "4e", 0.3432, 0.6304, 0.8179], ["O", "4e", 0.3422, 0.719, 0.5622], ["O", "4e", 0.4176, 0.1961, 0.7491], ["O", "4e", 0.4162, 0.5872, 0.2727]], "relaxed_in": "r²SCAN", "before_relaxation": {"source": "a measured one from the Crystallography Open Database", "space_group": "P2_1/c", "cell": {"a": 9.244, "b": 8.403, "c": 9.394, "beta": 103.39}, "sites": [["Rb", "4e", 0.191, 0.1078, 0.0586], ["Al", "4e", 0.2028, 0.6524, 0.9302], ["H", "4e", 0.371, 0.064, 0.495], ["B", "4e", 0.3349, 0.0519, 0.698], ["P", "4e", 0.0703, 0.5664, 0.2048], ["P", "4e", 0.4148, 0.7627, 0.2206], ["O", "4e", 0.0792, 0.511, 0.8056], ["O", "4e", 0.0818, 0.6556, 0.067], ["O", "4e", 0.1032, 0.6697, 0.3409], ["O", "4e", 0.1896, 0.0726, 0.7321], ["O", "4e", 0.3093, 0.0375, 0.5369], ["O", "4e", 0.3414, 0.6303, 0.8126], ["O", "4e", 0.346, 0.7207, 0.5594], ["O", "4e", 0.4163, 0.197, 0.7499], ["O", "4e", 0.4156, 0.5875, 0.2707]]}}, "notes_on_the_results": {"notes": ["DFT reaches this structure both by itself and after a learned potential has taken the relaxation's first steps. No distortion of lower symmetry was looked for, except any that an order of spins or orbitals brings, so the crystal may be unstable against one.", "Through its 6 O, Al shares corners with 1 B and 5 P. Through its 4 O, B shares corners with 1 Al and 3 P. Through its 4 O, P1 shares corners with 3 Al and 1 B. Through its 4 O, P2 shares corners with 2 Al and 2 B. That count leaves out Rb.", "The formation energy is relative to bcc Rb, fcc Al, H₂ molecules, α-rhombohedral B, black P (measured enthalpies usually start from red P or else from white P, which lies higher) and O₂ molecules.", "The relaxed crystal is itself among the listed phases, one from the Materials Project, and the Materials Project or the COD lists a sample in its space group.", "No moments survive from a start with parallel spins.", "The band gap is direct, at Γ. The valence bands are as high at the zone-boundary point k = (0.5, 0, 0), to within 0.01 eV. Here k is in the reciprocal axes of the conventional cell."]}, "run_times": {"relaxation_and_ground_state": ["The learned potential PET-MAD, first guess at the structure, which DFT may not use (60 atoms): 27 s on 4 vCPUs (Intel Xeon).", "r²SCAN single point, 3 runs (60 atoms): from 16 s to 20 s (both of those: 18 k-points, spin-polarised) on 16 vCPUs (AMD EPYC), summing to 53 s.", "r²SCAN relaxation, 2 runs (60 atoms, 7 steps): 14 s (12 k-points) and 20 s (18 k-points) on 16 vCPUs (AMD EPYC).", "r²SCAN single point with band energies, 2 runs (60 atoms, 18 k-points): 13 s (bands at 11 k-points) and 34 s (bands at 46 k-points) on 16 vCPUs (AMD EPYC).", "Together these used 38 vCPU-minutes."]}}